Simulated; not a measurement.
{"formula": "Ca2NiCu3Ga4", "space_group": "P-4m2", "property": "electric field gradients and quadrupole couplings", "method": {"name": "r²SCAN", "program": "dft", "known_error": "In our tests on 74 crystals, 83 quadrupole couplings of various elements lay typically 10% from the measured ones, and within 25% four times in five, though small ones can be far off."}, "notes": ["The gradients are for atoms at rest. Vzz is the tensor's principal value of largest size. A coupling is the size of eQVzz/h, for the isotope's tabulated quadrupole moment Q (Stone, IAEA, INDC(NDS)-0833, 2021). A site's number counts its element's sites in the structure's order."], "caution": "Some of these results are doubtful; see the notes after them.", "structure": {"cell": {"a": 4.099, "c": 10.206}, "sites": [["Ca", "2g", 0, 0.5, 0.246], ["Ni", "1a", 0, 0, 0], ["Cu", "1b", 0.5, 0.5, 0], ["Cu", "2g", 0, 0.5, 0.6379], ["Ga", "1c", 0.5, 0.5, 0.5], ["Ga", "1d", 0, 0, 0.5], ["Ga", "2g", 0, 0.5, 0.8787]], "relaxed_in": "r²SCAN", "starting_structure": "a calculated one from the Alexandria database"}, "values": {"sites": {"Ca": {"Vzz_1e21_V_per_m2": 0.51, "asymmetry": 0.36, "isotope": "43Ca", "quadrupole_coupling_size_MHz": 0.505, "highest_NQR_line_MHz": 0.107}, "Ni": {"Vzz_1e21_V_per_m2": null}, "Cu1": {"Vzz_1e21_V_per_m2": 2.23, "asymmetry": 0.0, "Vzz_axis": "along c", "isotope": "63Cu", "quadrupole_coupling_size_MHz": 11.9, "highest_NQR_line_MHz": 5.94}, "Cu2": {"Vzz_1e21_V_per_m2": -0.85, "asymmetry": 0.0, "Vzz_axis": "along c (towards a neighbouring Ga)", "isotope": "63Cu", "quadrupole_coupling_size_MHz": 4.51, "highest_NQR_line_MHz": 2.25}, "Ga1": {"Vzz_1e21_V_per_m2": -4.23, "asymmetry": 0.0, "isotope": "69Ga", "quadrupole_coupling_size_MHz": 17.5, "highest_NQR_line_MHz": 8.75}, "Ga2": {"Vzz_1e21_V_per_m2": -4.5, "asymmetry": 0.0, "isotope": "69Ga", "quadrupole_coupling_size_MHz": 18.6, "highest_NQR_line_MHz": 9.3}, "Ga3": {"Vzz_1e21_V_per_m2": 1.45, "asymmetry": 0.48, "isotope": "69Ga", "quadrupole_coupling_size_MHz": 5.98, "highest_NQR_line_MHz": 3.1}}}, "ground_state": {"method": "r²SCAN", "program": "dft", "energy_above_hull_meV_per_atom": 36, "magnetic_order": "none"}, "notes_on_the_results": {"notes": ["In 10²¹ V/m², Vzz comes out as −0.55 (asymmetry 0.00) at Ni. That isn't given as a value, since it changes much with the k-points.", "By Löwdin's projections, Cu1's d orbitals hold 9.70 electrons, and dxy + dx²−y² − (dxz + dyz)/2 − dz² is −0.02, with z along the axis of Vzz; Cu2's d orbitals hold 9.71 electrons, and dxy + dx²−y² − (dxz + dyz)/2 − dz² is −0.01, with z along the axis of Vzz. These counts move charge from anions to cations, so they compare only between sites with like neighbours, and to about 0.03 electron. A positive imbalance makes Vzz more positive, but uneven p orbitals, which aren't counted, often outweigh it.", "At Ca, Ga1, Ga2 and Ga3, a coarser mesh of k-points may change the gradient by up to a quarter, or by 0.04 × 10²¹ V/m² where it is small."]}, "run_times": {"this_property": ["r²SCAN single point with electric field gradients, 2 runs (10 atoms): 25 s (1,152 k-points) and 27 s (2,312 k-points) on 16 vCPUs (AMD EPYC).", "r²SCAN single point (10 atoms, 576 k-points): 67 s on 4 vCPUs (AMD EPYC).", "Together these used 18 vCPU-minutes."]}}